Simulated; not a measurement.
{"formula": "U2PuN3", "space_group": "Immm", "property": "magnetic ground state among collinear orders", "method": {"name": "r²SCAN", "program": "dft", "known_error": "On compounds of Ce, Yb and the actinides in our tests, it told rightly whether a magnet has a net moment or is an antiferromagnet in 29 of 41, and gave moments to 30 of 43 that have no magnetic order."}, "notes": ["The moments are spins alone, and a site's is that within a sphere whose radius is about 0.4 of its atom's shortest bond.", "The values with spin–orbit coupling rest on a further run, with no atom moved and the spins started along c. All the others leave it out. A small change in an actinide's spin doesn't show that the coupling matters little.", "A partly filled 5f shell has several states in r²SCAN, and a calculation can end in one that is up to 0.1 eV per atom above the lowest, with another gap and another ranking of the magnetic orders. In our tests, r²SCAN's volumes for metals with moments on uranium, plutonium or americium ran from 6% too small to 15% too large. In our tests against measurement, r²SCAN bound U₂N₃ too strongly, by 0.12 to 0.15 eV per atom, though it had UN's formation energy right.", "The moments on uranium and plutonium are the spins alone, without the orbital moment, which opposes the spin and is usually as large or larger. The real moments on uranium and plutonium, and their order, may be quite different, and in many such metals they vanish. With five 5f electrons plutonium's real moment is about 1 μB at most, and with six it is zero, so a larger spin here doesn't mean a larger real moment.", "The fillings of the 5f orbitals in these states weren't compared, so some of the difference between them may not be a coupling of the spins.", "r²SCAN can give a metal moments that are too large, or that the real one lacks, and can choose the wrong order."], "caution": "Some of these results are doubtful; see the notes after them.", "values": {"magnetic_order": "antiferromagnetic", "kind_of_order_is_decided_in_this_method": true, "net_moment_μB_per_formula_unit": 0.0, "site_moments_μB": {"U": [1.39, -1.39], "Pu": [4.26, -4.26]}, "with_spin_orbit": {"sizes_of_spin_moments_μB": {"U": 1.19, "Pu": 4.01}}, "without_it_on_the_same_k_points": {"sizes_of_spin_moments_μB": {"U": 1.37, "Pu": 4.25}}, "list_of_orders": [{"order": "the ground state's order (spins opposed in none of the Pu–Pu pairs at 3.45 Å, 1/3 of the U–U pairs at 3.45 Å, 3/5 of the Pu–U pairs at 3.48 Å, half of the U–U pairs at 3.49 Å, all at 4.88 Å, all of the Pu–U pairs at 4.89 Å and all of the U–U pairs at 4.97 Å)", "energy_meV_per_magnetic_atom": -51}, {"order": "spins opposed in all of the Pu–Pu pairs at 3.45 Å, 2/3 of the U–U pairs at 3.45 Å, 2/5 of the Pu–U pairs at 3.48 Å, half of the U–U pairs at 3.49 Å, all at 4.88 Å, all of the Pu–U pairs at 4.89 Å and all of the U–U pairs at 4.97 Å", "energy_meV_per_magnetic_atom": -16.9}, {"order": "spins opposed in none of the Pu–Pu pairs at 3.45 Å, 1/3 of the U–U pairs at 3.45 Å, 2/5 of the Pu–U pairs at 3.48 Å, half of the U–U pairs at 3.49 Å, all at 4.88 Å, none of the Pu–U pairs at 4.89 Å and all of the U–U pairs at 4.97 Å", "energy_meV_per_magnetic_atom": -3.2}, {"order": "parallel spins", "energy_meV_per_magnetic_atom": 0}, {"order": "Pu opposed to U (spins opposed in none of the Pu–Pu pairs at 3.45 Å, none of the U–U pairs at 3.45 Å, all of the Pu–U pairs at 3.48 Å, none of the U–U pairs at 3.49 Å, none at 4.88 Å, all of the Pu–U pairs at 4.89 Å and none of the U–U pairs at 4.97 Å)", "energy_meV_per_magnetic_atom": 0.4}]}, "structure": {"cell": {"a": 3.437, "b": 4.928, "c": 10.534}, "sites": [["U", "4i", 0, 0, 0.3338], ["Pu", "2a", 0, 0, 0], ["N", "2d", 0.5, 0, 0.5], ["N", "4j", 0.5, 0, 0.1744]], "relaxed_in": "r²SCAN", "starting_structure": "a calculated one from the Alexandria database"}, "ground_state": {"method": "r²SCAN", "program": "dft", "energy_above_hull_meV_per_atom": 10}, "notes_on_the_results": {"notes": ["By their coarse meshes of k-points, the list's energies can be several meV off.", "Spins are parallel out to 3.44 Å, and opposed in half of the Pu–U pairs at 3.48 Å and in half of the U–U pairs at 3.48 Å. The spins form alternating (011) layers, 1.5 Å apart. The pairs that N bridges at over 140° are U–N–U at 4.91 Å (180°) and 4.93 Å (176°), all opposed; Pu–N–U at 4.92 Å (177°), all opposed; and Pu–N–Pu at 4.93 Å (180°), all opposed.", "This is the lowest state found from 14 collinear starts. The list's distances and energies, per U or Pu atom, are from rougher runs with fewer k-points, on the structure to which parallel spins first relaxed. With the two compared states relaxed and with the full k-points, this state lies 65 meV per U or Pu atom below parallel spins. The list leaves out further states, from −2.4 up.", "Parallel spins gain 2.9 meV per U or Pu atom by a distortion that changes the crystal's symmetry, to which an opposed order led, and the comparison allows for that. Much of that gain may come from another filling of the f orbitals, and not from the atoms' moves.", "In its magnetic order, a distortion strains the crystal by up to 1.5% and shifts atoms by up to 0.02 Å, which is averaged out in the structure that is given.", "DFT can miss strong correlation in the 5f bands of uranium and plutonium, so the real states at the Fermi level may be quite different.", "Spin–orbit coupling takes the ground state's density of states at the Fermi level from 0.63 to 0.88 per eV per atom. So large a change may come from a sharp peak, and is then unreliable."]}}